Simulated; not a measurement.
{"formula": "ScHf3Al8", "space_group": "R3m", "property": "optical response and colour of a metal", "method": {"name": "r²SCAN", "program": "dft", "known_error": "In our tests on 21 metals, its reflectance near 633 nm missed the measured one by 4 percentage points in the median, but by 19 to 28 in copper, TiN and AuAl₂, and in an earlier test by 38 in VN."}, "notes": ["The spectrum is that of independent particles, without local fields or spin–orbit coupling. The free electrons' damping isn't calculated, but taken as 0.1 eV. The transitions between bands are smeared by 0.1 eV, and their lifetimes, which would smooth peaks and dips, are left out.", "A reflectance is a flat surface's at normal incidence, and the colour is that of its mirror reflection in daylight. They and ε are means over polarisations. The film is free-standing and has that mean ε, and the sunlight is AM1.5G. The sphere is far smaller than the wavelength, and a value for a range is a mean over photon energy.", "The lowest plasmon is taken as the first energy at which ε₁ rises through zero with an ε₂ under 2, or under 5 if that zero is sharp. The strongest peak of energy loss can lie far higher. Over 8 eV ε₁ often grazes zero, so the plasmon can be many eV wide, and another zero could have counted. Its energy hasn't been tested against measurement."], "structure": {"cell": {"a": 5.273, "c": 25.838}, "sites": [["Sc", "3a", 0, 0, 0], ["Hf", "3a", 0, 0, 0.1255], ["Hf", "3a", 0, 0, 0.5002], ["Hf", "3a", 0, 0, 0.6242], ["Al", "3a", 0, 0, 0.3123], ["Al", "3a", 0, 0, 0.8124], ["Al", "9b", 0.1666, 0.8334, 0.3963], ["Al", "9b", 0.167, 0.833, 0.8953]], "relaxed_in": "r²SCAN", "starting_structure": "a calculated one from the Alexandria database"}, "values": {"unscreened_plasma_energy_of_free_electrons_eV": 2.52, "polarisation_of_plasmon_and_onset": "none, as they are those of the mean ε", "lowest_plasmon_eV": 16.61, "interband_onset_eV": null, "reflectance_percent": {"450 nm": 60, "550 nm": 62, "633 nm": 60, "650 nm": 60}, "permittivity_at_633_nm": {"ε1": 5.9, "ε2": 34}, "interband_ε2": {"0.5 eV": 52, "0.75 eV": 42, "1 eV": 36, "1.25 eV": 33, "1.5 eV": 34, "2 eV": 35, "3 eV": 16, "5 eV": 11}, "colour_CIELAB": {"L*": 83, "a*": -2, "b*": 2, "C*": 3}, "sunlight_absorbed_by_an_opaque_piece_percent": 40, "daylight_through_a_10_nm_film_percent": 13, "width_of_hyperbolic_range_eV": 0.0, "absorption_of_a_small_sphere_in_water_um2_per_um3": {"400 to 700 nm": 11, "700 to 1350 nm": 3.2}, "mean_interband_ε2_from_800_to_2500_nm": 38}, "ground_state": {"method": "r²SCAN", "program": "dft", "energy_above_hull_meV_per_atom": 6, "magnetic_order": "none"}, "notes_on_the_results": {"notes": ["The mean ε₁ first rises through zero at 0.43 eV, but with an ε₂ of 67 that is too damped to count as a plasmon. The lowest zero that is sharp, or has little loss, is the plasmon at 16.61 eV.", "Up to 8 eV, the mean ε₂ of the transitions between bands has a local peak of 18 at 4.0 eV. It is already over 1 at 0.3 eV, the lowest energy that is looked at, so no onset is given. A clear window, in which it stays under 1 just above the plasmon, is looked for only where the plasmon lies under 5 eV.", "The absorption of a small sphere of it in water has no strong, clear peak between 0.5 and 5 eV, but rises to 47 μm² per μm³ by 5 eV. The sphere's plasmon needs ε₁ near −3.5 and a small ε₂."]}, "run_times": {"this_property": ["r²SCAN single point with independent-particle optics (12 atoms, 256 k-points, 140 bands, k·p interpolation between the k-points): 89 s on 4 vCPUs (AMD EPYC)."]}}